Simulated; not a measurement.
{"formula": "NbIr", "space_group": "P4/mmm", "property": "vacancy", "of": {"defect": "Nb vacancy", "charge": 0}, "method": {"name": "r²SCAN supercell, relaxed in a fixed cell", "program": "dft", "known_error": "In 25 pure metals the vacancy's energy was 0.3 eV from the measured one on average and up to 1.1 eV off; no alloy or metallic compound was checked, and of magnetic compounds only two oxides, whose O vacancies were 0.3 and 0.9 eV too high."}, "notes": ["It is in a supercell of 48 atoms that repeats every 9.6 Å.", "In the compound the chemical potential of Nb is at most its element's, and wherever it is lower, the vacancy costs less by as much.", "The values leave out spin–orbit coupling."], "structure": {"cell": {"a": 2.861, "c": 3.869}, "sites": [["Nb", "1a", 0, 0, 0], ["Ir", "1d", 0.5, 0.5, 0.5]], "relaxed_in": "r²SCAN", "starting_structure": "a measured one from the Crystallography Open Database"}, "values": {"formation_energy_with_its_atom_put_in_its_element_eV": 2.54, "the_same_with_no_atom_moved_eV": 3.39, "element_as": "bcc Nb (space group Im-3m)", "change_of_net_moment_muB": 0.0}, "ground_state": {"method": "r²SCAN", "program": "dft", "energy_above_hull_meV_per_atom": 0, "magnetic_order": "none"}, "notes_on_the_results": {"notes": ["Relaxing moves the nearest atoms: 8 Ir by under 0.01 Å on average; 4 Nb by 0.11 to 0.38 Å inwards. The distances that shorten by 0.4 Å or more, to under 3.6 Å, are 2 Ir–Ir from 3.87 to 3.41 Å.", "A learned potential (PET-OMat) gave DFT its first guess, and found no other low minimum by pushing the atoms around this vacancy. From the undistorted crystal, DFT reached the same energy."]}, "run_times": {"this_property": ["The learned potential PET-OMat, relaxations of a supercell with a vacancy (47 atoms, 1 defect position): 28 s on 16 vCPUs (AMD EPYC).", "r²SCAN relaxation in a fixed cell, 3 runs (3×3×3 k-mesh): from 2.4 min (48 atoms, 5 steps) to 3.7 min (47 atoms, 9 steps) on 16 vCPUs (AMD EPYC), summing to 9.1 min.", "r²SCAN single point, 7 runs: from 26 s (47 atoms, 3×3×3 k-mesh) to 7.0 min (48 atoms, 210 k-points) on 16 vCPUs, summing to 23 min.", "r²SCAN single point, 2 runs (2 atoms): 3 s (648 k-points) and 27 s (5,040 k-points) on 4 vCPUs (AMD EPYC).", "Together these used 8.6 vCPU-hours.", "Its runs, timed or not, include those on the perfect crystal, but not any shared ones behind its element's energy."]}}